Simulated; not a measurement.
{"formula": "Na2DyMoO4(PO4)", "space_group": "Ibca", "property": "effective masses", "method": {"name": "r²SCAN without spin–orbit coupling or phonons, as the bare bands' conductivity masses, averaged over each edge's carriers at 300 K", "program": "Our DFT code and BoltzTraP2 26.3.1"}, "notes": ["A carrier's mass is the harmonic mean over directions.", "The distance to the next band is the least at one k-point, among the states within 0.1 eV of the edge.", "A density-of-states mass gives the effective density of states at 300 K, and can lie under the conductivity mass where a band isn't parabolic.", "Real 4f levels, which are left out, can lie within the gap, and then take the place of a band edge.", "Coordinates of k are in the reciprocal axes of the conventional cell.", "The remaining notes are on the crystal's structure and ground state.", "Dy is calculated as trivalent, with its 4f electrons held in the core, so their moment and levels are left out. Its PAW file is pslibrary's, regenerated with an added f projector that was set by agreement with VASP.", "The gap in r²SCAN is usually too narrow, but the 4f levels that are left out, above all Pr's and Tb's, can really lie inside a wide gap, and make the real one narrower still."], "caution": "Some of these results are doubtful; see the notes after them.", "structure": {"cell": {"a": 6.883, "b": 12.072, "c": 17.924}, "sites": [["Na", "16f", 0.009, 0.0522, 0.1539], ["Dy", "8d", 0.25, 0.3208, 0], ["Mo", "8e", 0, 0.25, 0.3214], ["P", "8d", 0.25, 0.0681, 0], ["O", "16f", 0.0371, 0.1299, 0.768], ["O", "16f", 0.0749, 0.1474, 0.0075], ["O", "16f", 0.2093, 0.228, 0.3781], ["O", "16f", 0.2386, 0.0077, 0.5686]], "relaxed_in": "r²SCAN", "starting_structure": "a calculated one from the Materials Project"}, "values": {"electron_mass_mₑ": 4.6, "electron_masses_by_direction_mₑ": {"along a": 2.6, "along c": 4.0, "along b": 47}, "electron_density_of_states_mass_mₑ": 5.4, "effective_density_of_conduction_states_at_300_K_per_cm3": 3.1e+20, "conduction_bottom_at": "zone-boundary point k = (0, 0, 1)", "distance_to_the_next_conduction_band_eV": 0.0, "hole_mass_mₑ": 13, "hole_masses_by_direction_mₑ": {"along b": 10, "along a": 13, "along c": 17}, "hole_density_of_states_mass_mₑ": 11, "effective_density_of_valence_states_at_300_K_per_cm3": 9e+20, "valence_top_at": "zone-boundary point k = (0, 0, 1)", "distance_to_the_next_valence_band_eV": 0.0}, "ground_state": {"method": "r²SCAN", "program": "our DFT code", "energy_above_hull_meV_per_atom": 22, "magnetic_order_without_4f_moments": "none"}, "notes_on_the_results": {"notes": ["A check of the slopes at some points suggests that the interpolation makes the holes about 11% too heavy."], "on_the_method": {"known_error": "We have no test on bands as narrow as its electrons' and holes', whose masses depend strongly on the functional, and whose real carriers often hop as small polarons."}}, "run_times": {"this_property": ["Our DFT code, r²SCAN single point with band energies, 5 runs (52 atoms, 16 k-points): from 19 s (bands at 17 k-points) to 3.3 min (bands at 320 k-points) on 16 vCPUs (AMD EPYC), summing to 8.2 min.", "BoltzTraP2, band interpolation and Boltzmann transport (52 atoms, 28 bands, 228 irreducible k-points): 8 s on 4 vCPUs (AMD EPYC).", "Together these used 2.2 vCPU-hours."]}}